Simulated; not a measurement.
{"formula": "MgMn5FeO12", "space_group": "P1", "property": "electric field gradients and quadrupole couplings", "method": {"name": "r²SCAN+U+rVV10 (U = 1.7 eV on Mn and 2.5 eV on Fe)", "program": "dft", "known_error": "In our tests on 74 crystals, none a known magnet or with a U, 83 quadrupole couplings lay typically 10% from the measured ones, but small ones can be far off, and in four salts with nearly degenerate d orbitals Fe's Mössbauer splittings were mostly 1.6 to 3 times too large."}, "notes": ["The gradients are for atoms at rest. Vzz is the tensor's principal value of largest size. A coupling is the size of eQVzz/h, for the isotope's tabulated quadrupole moment Q (Stone, IAEA, INDC(NDS)-0833, 2021). A site's number counts its element's sites in the structure's order.", "The gradients are those of the magnetic state, whose order, uneven filling of the orbitals or slight distortion can give a site a gradient or an asymmetry that the structure's symmetry forbids. Where it makes a site's atoms differ, the largest is given. An NQR line leaves out the hyperfine field of that order, which would split it.", "The remaining notes are on the crystal's structure and ground state.", "In our tests on oxides, the gap in r²SCAN with a U missed measured ones by 0.5 eV on average, and was about as often too wide as too narrow.", "r²SCAN+U+rVV10 can choose the wrong magnetic order, or give one to a crystal that really has none."], "caution": "Some of these results are doubtful; see the notes after them.", "structure": {"cell": {"a": 4.99, "b": 4.988, "c": 9.454, "alpha": 84.33, "beta": 80.45, "gamma": 61.06}, "sites": [["Mg", "1a", -0.0117, -0.0001, 0.0056], ["Mn", "1a", 0.0915, 0.6535, 0.7458], ["Mn", "1a", 0.422, 0.9842, 0.7458], ["Mn", "1a", 0.5783, 0.6551, 0.2669], ["Mn", "1a", 0.7592, 0.3207, 0.7333], ["Mn", "1a", 0.906, -0.0128, 0.2875], ["Fe", "1a", 0.2446, 0.321, 0.2707], ["O", "1a", 0.057, 0.3028, 0.8514], ["O", "1a", 0.1641, 0.9481, 0.6379], ["O", "1a", 0.2226, 0.6575, 0.3738], ["O", "1a", 0.2608, 0.9796, 0.1618], ["O", "1a", 0.3451, 0.69, 0.8645], ["O", "1a", 0.438, 0.3277, 0.6466], ["O", "1a", 0.5531, 0.9668, 0.3741], ["O", "1a", 0.6423, 0.3074, 0.1612], ["O", "1a", 0.7369, 0.9837, 0.8513], ["O", "1a", 0.7815, 0.6709, 0.6467], ["O", "1a", 0.8611, 0.3294, 0.3753], ["O", "1a", 0.9282, 0.6897, 0.1618]], "relaxed_in": "r²SCAN+U+rVV10 (U = 1.7 eV on Mn and 2.5 eV on Fe)", "starting_structure": "a calculated one from the Materials Project"}, "values": {"sites": {"Mg": {"Vzz_1e21_V_per_m2": -0.94, "asymmetry": 0.24, "isotope": "25Mg", "quadrupole_coupling_size_MHz": 4.51, "highest_NQR_line_MHz": 1.34}, "Mn1": {"Vzz_1e21_V_per_m2": 1.94, "asymmetry": 0.57, "Vzz_axis": "at 31° to its shortest bond (to O)", "isotope": "55Mn", "quadrupole_coupling_size_MHz": 15.5, "highest_NQR_line_MHz": 4.39}, "Mn2": {"Vzz_1e21_V_per_m2": 1.93, "asymmetry": 0.49, "Vzz_axis": "at 31° to its shortest bond (to O)", "isotope": "55Mn", "quadrupole_coupling_size_MHz": 15.4, "highest_NQR_line_MHz": 4.43}, "Mn3": {"Vzz_1e21_V_per_m2": 1.18, "asymmetry": 0.42, "Vzz_axis": "at 74° to its shortest bond (to O)", "isotope": "55Mn", "quadrupole_coupling_size_MHz": 9.38, "highest_NQR_line_MHz": 2.73}, "Mn4": {"Vzz_1e21_V_per_m2": 3.62, "asymmetry": 0.96, "Vzz_axis": "at 53° to its shortest bond (to O)", "isotope": "55Mn", "quadrupole_coupling_size_MHz": 28.9, "highest_NQR_line_MHz": 7.7}, "Mn5": {"Vzz_1e21_V_per_m2": 1.32, "asymmetry": 0.17, "Vzz_axis": "at 74° to its shortest bond (to O)", "isotope": "55Mn", "quadrupole_coupling_size_MHz": 10.5, "highest_NQR_line_MHz": 3.15}, "Fe": {"Vzz_1e21_V_per_m2": 4.59, "asymmetry": 0.2}, "O1": {"Vzz_1e21_V_per_m2": 2.03, "asymmetry": 0.96, "isotope": "17O", "quadrupole_coupling_size_MHz": 1.26, "highest_NQR_line_MHz": 0.335}, "O2": {"Vzz_1e21_V_per_m2": -8.3, "asymmetry": 0.5, "isotope": "17O", "quadrupole_coupling_size_MHz": 5.14, "highest_NQR_line_MHz": 1.48}, "O3": {"Vzz_1e21_V_per_m2": -4.97, "asymmetry": 0.86, "isotope": "17O", "quadrupole_coupling_size_MHz": 3.07, "highest_NQR_line_MHz": 0.833}, "O4": {"Vzz_1e21_V_per_m2": -3.65, "asymmetry": 0.8, "isotope": "17O", "quadrupole_coupling_size_MHz": 2.26, "highest_NQR_line_MHz": 0.619}, "O5": {"Vzz_1e21_V_per_m2": -4.85, "asymmetry": 0.56, "isotope": "17O", "quadrupole_coupling_size_MHz": 3.0, "highest_NQR_line_MHz": 0.855}, "O6": {"Vzz_1e21_V_per_m2": -4.52, "asymmetry": 0.56, "isotope": "17O", "quadrupole_coupling_size_MHz": 2.8, "highest_NQR_line_MHz": 0.796}, "O7": {"Vzz_1e21_V_per_m2": -5.1, "asymmetry": 0.73, "isotope": "17O", "quadrupole_coupling_size_MHz": 3.16, "highest_NQR_line_MHz": 0.874}, "O8": {"Vzz_1e21_V_per_m2": -3.68, "asymmetry": 0.79, "isotope": "17O", "quadrupole_coupling_size_MHz": 2.28, "highest_NQR_line_MHz": 0.624}, "O9": {"Vzz_1e21_V_per_m2": 2.01, "asymmetry": 0.99, "isotope": "17O", "quadrupole_coupling_size_MHz": 1.24, "highest_NQR_line_MHz": 0.33}, "O10": {"Vzz_1e21_V_per_m2": -4.53, "asymmetry": 0.55, "isotope": "17O", "quadrupole_coupling_size_MHz": 2.8, "highest_NQR_line_MHz": 0.799}, "O11": {"Vzz_1e21_V_per_m2": -4.8, "asymmetry": 0.91, "isotope": "17O", "quadrupole_coupling_size_MHz": 2.97, "highest_NQR_line_MHz": 0.798}, "O12": {"Vzz_1e21_V_per_m2": -3.63, "asymmetry": 0.66, "isotope": "17O", "quadrupole_coupling_size_MHz": 2.25, "highest_NQR_line_MHz": 0.629}}}, "ground_state": {"method": "r²SCAN+U+rVV10", "program": "dft", "energy_above_hull_meV_per_atom": 103, "magnetic_order": "ferrimagnetic", "kind_of_order_is_decided_in_this_method": false}, "notes_on_the_results": {"notes": ["By Löwdin's projections, Mn1's d orbitals hold 4.98 electrons, and dxy + dx²−y² − (dxz + dyz)/2 − dz² is −0.01, with z along the axis of Vzz; Mn2's d orbitals hold 4.98 electrons, and dxy + dx²−y² − (dxz + dyz)/2 − dz² is −0.01, with z along the axis of Vzz; Mn4's d orbitals hold 5.05 electrons, and dxy + dx²−y² − (dxz + dyz)/2 − dz² is +0.19, with z along the axis of Vzz. These counts move charge from anions to cations, so they compare only between sites with like neighbours, and to about 0.03 electron. A positive imbalance makes Vzz more positive, but uneven p orbitals, which aren't counted, often outweigh it.", "Where the asymmetry is near 1, Vzz's sign and axis say little.", "The remaining notes are on the crystal's structure and ground state.", "Another structure of this formula, one from the Materials Project in space group P1 too but with its atoms arranged differently, lies 11 meV per atom below the crystal.", "The magnetic order is undecided, since the lowest states are too close to rank with confidence.", "The gap depends on the order: in r²SCAN+U+rVV10 and on the same k-points, another state, with opposed spins and no net moment, has a gap that is 0.07 eV wider.", "The electrons with a U may settle in several states, and this is the lowest that a search found in this cell."]}, "run_times": {"this_property": ["r²SCAN+U+rVV10 single point with electric field gradients (19 atoms, 224 k-points, spin-polarised): 2.2 min on 16 vCPUs (AMD EPYC).", "r²SCAN+U+rVV10 single point (19 atoms, 224 k-points, spin-polarised): 2.1 min on 16 vCPUs (AMD EPYC).", "Together these used 69 vCPU-minutes."]}}